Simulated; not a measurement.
{"material": "Fd-3m LaRh₂(111) on R-3m PtCoO₂(0001)", "family": "joints between two conductors", "design": {"substrate": "PtCoO2", "film": "LaRh2", "fit": 1}, "method": "One abrupt interface between two stoichiometric slabs in vacuum, at 0 K, with the film strained to the substrate. Indices are on the axes of each space group's standard setting. Each crystal was relaxed beforehand in r²SCAN+rVV10 in VASP. The learned potential PET-MAD ranked its faces and endings, and with D3 chose the arrangement, and but for magnetic metals and some other magnets set the film's thinning and inner displacements and each slab's far face, which DFT holds as they are. r²SCAN+rVV10 in our DFT code (PAW, 480 eV, dipole correction) relaxed up to 6 Å on each side of the interface, and the same atoms of each slab alone, for up to three pairs of endings. The values are those of the pair with the highest work of separation less the cost of its two cuts, which is the potential's less what the bare slabs gain in DFT.", "check_against_measurements": {"summary": "The works were compared with published values for 30 pairs. The 6 pairs of solid elements, whose values rest on estimated surface energies, were 0.27 J/m² off (root mean square), but the 24 of a metal on a carbide, nitride or boride, mostly measured as liquid drops and then raised by 28% (the median by which the solid metals' calculated surface energies exceed their liquids' measured surface tensions), were 1.3 J/m² too high on average, and their differences hardly beat predicting none (1.15 against 1.26 J/m²). The work functions of 41 faces, nearly all of elements, were 0.31 eV off, and 0.11 eV too low on average. Works between other compounds, and the distance, are unchecked. About a fifth of the library was added after this comparison: most of its magnets, ordered alloys and semimetals, every crystal of over 24 atoms, and those with Pr, Nd or a noble gas.", "properties": {"work of separation": {"bar": "missed, with an error in a change of 1.18 J/m², against a bar of 0.45 and 1.44 for predicting no change", "least_change_taken_as_resolved": "1.45 J/m²"}, "contact potential": {"bar": "missed, with an error in a change of 0.41 eV, against a bar of 0.30 and 0.82 for predicting no change", "least_change_taken_as_resolved": "0.45 eV"}}}, "warnings": ["Nothing tests how far the two crystals would react in time, or whether this interface could be grown. Other faces, endings or oxygen contents can give very different values."], "substrate": {"formula": "PtCoO2", "space_group": "R-3m", "lattice_lengths_A": [2.815, 2.815, 17.819], "face": "(0001)", "cells_in_the_ending": 1, "outer_planes_before_relaxing": "O, Co at 1.0 Å, O at 1.9 Å", "on_the_relaxed_bare_face": "each element's outermost atom lies at a depth of 0.0 Å for O, 0.9 Å for Co and 3.9 Å for Pt", "bare_work_function_eV": 7.89}, "film": {"formula": "LaRh2", "space_group": "Fd-3m", "lattice_lengths_A": [7.628, 7.628, 7.628], "face": "(111)", "cells_in_the_ending": 1, "outer_planes_before_relaxing": "Rh, La at 0.6 Å, Rh₃ at 2.2 Å", "on_the_relaxed_bare_face": "each element's outermost atom lies at a depth of 0.0 Å for Rh and 0.2 Å for La", "note": "The lattice lengths are the unstrained crystal's, and the bare levels the strained film's.", "bare_work_function_eV": 2.96}, "fit": "1 cell of LaRh₂(111) on 4 of PtCoO₂(0001), with [01-1] along [1-210], in 27.5 Å² and 50 atoms; the film is strained by +4.4% and +4.4% in the plane and −3.9% along its normal", "values": {"work_of_separation_J_per_m2": 4.09, "shortest_distance_across_A": 2.0, "contact_potential_eV": -4.93}, "standard_errors": {"work_of_separation_J_per_m2": 0.01, "contact_potential_eV": 1.31, "shortest_distance_across_A": 0.26}, "definitions": {"work_of_separation_J_per_m2": "The energy to part the interface into two relaxed slabs, with the film still strained.", "shortest_distance_across_A": "The shortest distance between an atom of the substrate and one of the film.", "contact_potential_eV": "The film's work function less the substrate's, on the bare faces that join.", "standard_errors": "Rough allowances for tied endings, a field in a slab, charge in r²SCAN's bands or a semimetal's gap on the k-mesh. They aren't statistical, and leave out the method's own error."}, "search": ["the learned potential PET-MAD, with D3's dispersion, relaxed 64 placings of 4 pairs of endings, and has a work of separation of 3.88 J/m² for this one", "PtCoO₂ ends, before relaxing and in one cell of its face, in O, Co at 1.0 Å, O at 1.9 Å", "LaRh₂ ends, before relaxing and in one cell of its face, in Rh, La at 0.6 Å, Rh₃ at 2.2 Å"], "other_endings": ["in the same DFT with PtCoO₂ ending in Pt, O at 2.0 Å, Co at 3.0 Å, which ranks 0.01 J/m² behind: contact potential −2.31 eV and work of separation 4.08 J/m², with a bare work function of 5.27 eV for PtCoO₂ and La–Pt nearest across (its joined cell's furthest atom, of Pt, moved 0.20 Å)", "in the same DFT with PtCoO₂ ending in Pt, O at 2.0 Å, Co at 3.0 Å and LaRh₂ ending in La, Rh₃ at 1.7 Å, which ranks 0.12 J/m² behind: contact potential −3.25 eV and work of separation 3.95 J/m², with a bare work function of 5.27 eV for PtCoO₂, a bare work function of 2.02 eV for LaRh₂ and Rh–Pt nearest across (its joined cell's furthest atom, of La, moved 3.12 Å; less sure, for a rearranged joined cell)", "another pair of endings ties with the first, in this ranking or in the potential's alone, so its values could have come first"], "bonding": "shortest distance across 2.00 Å (Rh–O, the film's atom first); contacts within 1.17 times their covalent radii and 0.7 Å of both atoms' shortest: Rh–O 3.6 per nm² at 2.00 Å, La–O 10.9 per nm² at 2.41 Å", "structure": {"cell_A": [[5.631, 0.0, 0.0], [-2.815, 4.876, 0.0], [0.0, 0.0, 38.4]], "symbols": "Pt O Co O Pt O Co O Pt O Co O Pt O Co O Pt O Co O Pt O Co O Pt O Co O Pt O Co O La Rh Rh Rh La Rh La Rh Rh Rh La Rh La Rh Rh Rh La Rh", "substrate_atoms": 32, "positions_from_the_learned_potential_A": [[-1.4, 2.46, 7.42], [-1.41, 2.44, 9.52], [1.41, 0.81, 10.46], [0.0, 1.63, 11.42], [0.0, 1.63, 13.42], [0.01, 1.63, 15.42], [5.63, 0.0, 16.36], [1.41, 0.79, 17.36], [0.0, 0.02, 7.42], [0.0, 0.0, 9.52], [0.0, 3.25, 10.46], [-1.41, 4.07, 11.42], [-1.41, 4.06, 13.41], [-1.41, 4.07, 15.4], [4.22, 2.44, 16.36], [-0.02, 3.27, 17.36], [1.41, 2.46, 7.42], [1.41, 2.44, 9.52], [4.22, 0.81, 10.46], [2.82, 1.63, 11.42], [2.81, 1.63, 13.42], [2.8, 1.63, 15.42], [2.81, 0.0, 16.36], [4.22, 0.82, 17.35], [2.82, 0.02, 7.42], [2.82, 0.0, 9.52], [2.82, 3.25, 10.46], [1.41, 4.07, 11.42], [1.41, 4.06, 13.42], [1.41, 4.06, 15.42], [1.41, 2.44, 16.4], [2.83, 3.27, 17.36], [1.43, 2.47, 30.98], [-1.39, 2.43, 29.65], [-0.01, 0.04, 29.65], [2.85, 0.03, 29.65], [1.42, 2.45, 27.86], [-1.39, 4.08, 27.61], [4.24, 0.82, 27.09], [1.43, 0.83, 25.45], [0.01, 3.27, 25.44], [2.83, 3.27, 25.44], [4.23, 0.82, 23.76], [1.42, 2.45, 23.36], [-1.4, 4.08, 22.7], [1.41, 4.03, 21.2], [2.77, 1.66, 21.2], [0.06, 1.67, 21.2], [-1.41, 4.06, 19.16], [4.23, 0.84, 19.33]], "relaxed_positions_A": [[-1.4, 2.46, 7.42], [-1.41, 2.44, 9.52], [1.41, 0.81, 10.46], [0.0, 1.63, 11.42], [0.0, 1.63, 13.42], [0.01, 1.63, 15.41], [5.63, 0.0, 16.36], [1.41, 0.8, 17.36], [0.0, 0.02, 7.42], [0.0, 0.0, 9.52], [0.0, 3.25, 10.46], [-1.41, 4.07, 11.42], [-1.41, 4.07, 13.41], [-1.41, 4.07, 15.4], [4.22, 2.44, 16.36], [-0.01, 3.26, 17.36], [1.41, 2.46, 7.42], [1.41, 2.44, 9.52], [4.22, 0.81, 10.46], [2.82, 1.63, 11.42], [2.81, 1.63, 13.42], [2.81, 1.63, 15.41], [2.82, 0.0, 16.36], [4.22, 0.81, 17.35], [2.82, 0.02, 7.42], [2.82, 0.0, 9.52], [2.82, 3.25, 10.46], [1.41, 4.07, 11.42], [1.41, 4.06, 13.42], [1.41, 4.06, 15.41], [1.41, 2.44, 16.4], [2.83, 3.26, 17.36], [1.41, 2.47, 30.99], [-1.4, 2.43, 29.66], [-0.02, 0.04, 29.65], [2.84, 0.04, 29.65], [1.41, 2.45, 27.87], [-1.41, 4.08, 27.62], [4.22, 0.82, 27.1], [1.42, 0.83, 25.45], [-0.0, 3.27, 25.44], [2.81, 3.27, 25.44], [4.22, 0.83, 23.8], [1.41, 2.45, 23.35], [-1.42, 4.09, 22.72], [1.39, 4.01, 21.22], [2.75, 1.67, 21.22], [0.07, 1.69, 21.2], [-1.4, 4.06, 19.16], [4.24, 0.83, 19.35]], "largest_force_eV_per_A": 0.027}, "run_times": ["structure search with the learned potential PET-MAD and D3 (50 atoms): 138 s on 16 vCPUs (AMD EPYC).", "r²SCAN+rVV10 relaxation of a slab in our DFT code, 5 runs (32 to 50 atoms): 32 to 403 s each on 16 vCPUs (AMD EPYC, Intel Xeon).", "r²SCAN+rVV10 single point of a slab in our DFT code, 5 runs (32 to 50 atoms): 49 to 166 s each on 16 vCPUs (AMD EPYC).", "r²SCAN+rVV10 relaxation of a slab in our DFT code, 2 runs (18 atoms): 78 to 104 s each on 16 vCPUs (AMD EPYC, Intel Xeon).", "r²SCAN+rVV10 single point of a slab in our DFT code, 2 runs (18 atoms): 83 to 87 s each on 16 vCPUs (AMD EPYC)."]}